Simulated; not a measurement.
{"formula": "Au2ZrGa", "space_group": "Fm-3m", "property": "plasma frequency and Fermi velocity", "method": {"name": "r²SCAN", "program": "The DFT code and BoltzTraP2 26.3.1", "known_error": "In our tests on 28 metals, its plasma frequencies missed the measured ones by 13% in the median and were mostly too high, most of all in the magnets Fe and FeSn, at 1.7 and 2.6 times the measured."}, "notes": ["BoltzTraP2 interpolated the bands from 256 irreducible k-points. The sums over the Fermi surface are at 300 K, without spin–orbit coupling. The plasma frequency is Drude's, unscreened. All electrons are taken to have one mean free path λ, which isn't calculated. Correlations that make electrons heavier are left out."], "structure": {"cell": {"a": 6.619}, "sites": [["Au", "8c", 0.25, 0.25, 0.25], ["Zr", "4a", 0, 0, 0], ["Ga", "4b", 0.5, 0.5, 0.5]], "relaxed_in": "r²SCAN", "starting_structure": "a calculated one from the Alexandria database"}, "values": {"plasma_frequency_eV": 5.68, "rms_fermi_velocity_1e5_m_per_s": 8.66, "resistivity_times_mean_free_path_1e-16_ohm_m2": 13.3}, "ground_state": {"method": "r²SCAN", "program": "dft", "energy_above_hull_meV_per_atom": 95, "magnetic_order": "none"}, "notes_on_the_results": {"notes": ["On their own k-mesh, these sums have 0.30 states per eV and atom at the Fermi level."]}, "run_times": {"this_property": ["r²SCAN single point with band energies, 5 runs (4 atoms, 9×9×9 k-mesh): from 8 s (bands at 45 k-points) to 18 s (bands at 320 k-points) on 4 vCPUs (Intel Xeon), summing to 67 s.", "BoltzTraP2, band interpolation and Boltzmann transport, 3 runs (4 atoms, 3 bands): from 6 s (45 irreducible k-points) to 7 s (256 irreducible k-points) on 4 vCPUs (AMD EPYC), summing to 19 s.", "Together these used 5.7 vCPU-minutes."]}}